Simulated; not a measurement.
{"material": "BaGeO₃/LaAlO₃ on NdGaO₃(001)", "family": "junctions of perovskite oxides", "design": {"substrate": "NdGaO3", "face": "001", "first": "BaGeO3", "second": "LaAlO3"}, "method": "PAW at 520 eV. Each layer is relaxed in r²SCAN as a strained bulk crystal. Its band edges are those of a dielectric-dependent hybrid, which is PBE0 with its share of exact exchange set once to the inverse of the layer's electronic permittivity in r²SCAN. r²SCAN adds the shifts from a finer k-mesh and from spin–orbit coupling. The potentials at the atoms of an r²SCAN superlattice line up the two layers, whose middles are held while the interfaces relax, and the barriers are the mean of its two interfaces'.", "check_against_measurements": {"summary": "The barrier for holes was compared with five measured junctions (Schafranek et al., 2011; Treske et al., 2015; Baniecki et al., 2017; Kim et al., 2019; Hoffmann et al., 2026), which are too few for a verdict. Two of the five are photoemission values that their authors think 0.3 and 0.4 eV too small, and two more junctions were left out since laboratories disagree. Its mean error was 0.58 eV in a value, more than the measured values' mean size of 0.34 eV, and 0.43 eV in a change between two junctions, which beats predicting no change (0.73 eV) only through one of the five. Two barriers calculated as 1.1 eV were measured as 0.16 and 0.30 eV, and one calculated as −0.54 eV as 0.15 eV. HSE06, which hadn't been chosen beforehand, did better on the same five, with 0.37 eV in a value and 0.16 eV in a change. The barrier for electrons did worse than predicting no change, with a mean error of 1.2 eV on six junctions, whose values were derived from valence offsets and gaps, or from tunnelling fits that their authors call underestimates (Kim et al., 2017 and 2019; Cho et al., 2021). Alloys and the gaps are unchecked.", "properties": {"barrier for holes": {"bar": "missed, with too few cases, an error in a change of 0.43 eV, against a bar of 0.35 and 0.73 for predicting no change, and an error in a value of 0.58 eV, against a bar of 0.17", "least_change_taken_as_resolved": "0.75 eV"}}, "failed": {"barrier for electrons": "an error in a change of 0.83 eV, against a bar of 0.13 and 0.27 for predicting no change"}}, "no_result": "A layer has next to no gap in r²SCAN, so it has no permittivity to set the hybrid by.", "run_times": ["r²SCAN relaxation of a strained layer in the DFT code, 4 runs (20 atoms): 17 to 33 s each on 16 vCPUs (AMD EPYC).", "r²SCAN bands and permittivity of a strained layer in the DFT code, with no result: 9 s on 16 vCPUs (AMD EPYC).", "r²SCAN relaxation of the superlattice (120 atoms): 168 s on 16 vCPUs (AMD EPYC).", "r²SCAN bands and permittivity of a strained layer in the DFT code (20 atoms): 84 s on 16 vCPUs (Intel Xeon)."]}